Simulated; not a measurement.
{"material": "Si₀.₅₉₃₇₅Ge₀.₄₀₆₂₅/Si₀.₈₁₂₅Ge₀.₁₈₇₅ on Si₀.₅Ge₀.₅(001)", "family": "junctions of silicon, germanium and tin", "design": {"substrate": "Si0.5Ge0.5", "face": "001", "first": "Si0.59375Ge0.40625", "second": "Si0.8125Ge0.1875"}, "junction": "Si₀.₅₉₃₇₅Ge₀.₄₀₆₂₅/Si₀.₈₁₂₅Ge₀.₁₈₇₅ on Si₀.₅Ge₀.₅(001)", "substrate": "Si0.5Ge0.5", "face": "001", "method": "VASP. Each layer is strained to the substrate's lattice and relaxed in r²SCAN+rVV10. Its band edges are HSE06's, plus the shift that spin–orbit coupling gives the valence edge in r²SCAN. A superlattice of the two, relaxed in r²SCAN, lines them up. An alloy's conduction edge is the centre of its lowest unfolded valley. Its valence edge comes from the centre of its cell's three top levels, split again by the standard three-band formula, with its parents' calculated splitting under this strain and the cell's own strength of spin–orbit coupling.", "check_against_measurements": {"summary": "Against 19 measured junctions on (001), the barrier for holes missed by 0.10 eV on average, which passed narrowly. Most were measured by only one laboratory each, 17 have pure silicon as one side, and only three differ in tin, by up to 10%. The four barriers for electrons all join silicon to alloys with at most 35% germanium, so those in germanium-rich or tin alloys are unchecked, as are junctions of germanium with its tin alloys, the (110) face and the gaps.", "properties": {"barrier for holes": {"bar": "met", "least_change_taken_as_resolved": "0.2 eV"}, "barrier for electrons": {"bar": "missed, with only four measured junctions against the six needed, though those were 0.05 eV off on average", "least_change_taken_as_resolved": "0.2 eV"}}}, "limits": "The atoms are at rest and the interfaces abrupt. Each layer is taken as coherent and uniform, whether or not it could be grown so. This method's gaps are mostly too small, by up to about 0.3 eV in cubic III–V compounds, 0.5 in cubic II–VI ones and 0.9 in ZnO, so it can close a narrow gap that is really open. Against the centre of the top levels in cells of 256 atoms, in r²SCAN without spin–orbit coupling, an alloy's valence edge was mostly within 0.04 eV, but up to 0.12 too low in alloys of very unlike anions, whose highest, partly localised level lay up to 0.18 above it. The small cell also mixes the valleys, so the conduction edge can lie 0.3 eV above the cell's lowest level, and is then uncertain by about 0.1.", "definition": "A barrier is the step in energy that a carrier meets in passing from the first layer into the second, as the mean of the superlattice's two interfaces. For electrons it is the second layer's conduction edge less the first's, and for holes the first layer's valence edge less the second's.", "barriers_eV": {"HSE06": {"electrons": -0.195, "holes": 0.092}, "HSE06 with spin–orbit coupling": {"electrons": -0.195, "holes": 0.12}}, "alignment_as_calculated": "of type II, with electrons in the second layer and holes in the first, whose edges lie 0.73 eV apart, though its smaller barrier is near enough to zero for the method's error to change the type", "first_layer": {"material": "Si0.59375Ge0.40625", "cell": "one special quasirandom structure of 32 atoms", "unstrained_a_by_Vegards_law_A": 5.521, "mean_strain_in_plane_percent": 0.36, "strain_along_growth_axis_percent": -0.57, "mean_tensile_stress_in_plane_GPa": 0.8, "mean_bond_lengths_A": {"Ge–Ge": 2.436, "Si–Ge": 2.4, "Si–Si": 2.361}, "band_gap_eV": {"HSE06": 0.962, "HSE06 with spin–orbit coupling": 0.924}, "HSE06_valleys_above_conduction_edge_eV": {"Δ": [0.12, 0.11, 0.0], "X": [0.22, 0.21, 0.12], "L": [0.61, 0.59, 0.61, 0.59], "Γ": [1.75]}, "splitting_of_top_two_valence_bands_from_its_parents_under_this_strain_eV": 0.034, "small_cells_own_highest_level_above_the_valence_edge_eV": -0.0, "structure_before_relaxing": {"cell_A": [[7.836, 0.0, 0.0], [0.0, 7.836, 0.0], [0.0, 0.0, 11.005]], "symbols": ["Ge", "Si", "Si", "Si", "Ge", "Ge", "Si", "Si", "Ge", "Si", "Si", "Si", "Si", "Si", "Si", "Ge", "Ge", "Si", "Ge", "Si", "Si", "Ge", "Ge", "Ge", "Si", "Si", "Si", "Ge", "Si", "Ge", "Ge", "Si"], "positions_A": [[0.0, 0.0, 0.688], [1.959, 0.0, 2.063], [1.959, 1.959, 3.439], [0.0, 1.959, 4.814], [0.0, 0.0, 6.19], [1.959, 0.0, 7.566], [1.959, 1.959, 8.941], [0.0, 1.959, 10.317], [0.0, 3.918, 0.688], [1.959, 3.918, 2.063], [1.959, 5.877, 3.439], [0.0, 5.877, 4.814], [0.0, 3.918, 6.19], [1.959, 3.918, 7.566], [1.959, 5.877, 8.941], [0.0, 5.877, 10.317], [3.918, 0.0, 0.688], [5.877, 0.0, 2.063], [5.877, 1.959, 3.439], [3.918, 1.959, 4.814], [3.918, 0.0, 6.19], [5.877, 0.0, 7.566], [5.877, 1.959, 8.941], [3.918, 1.959, 10.317], [3.918, 3.918, 0.688], [5.877, 3.918, 2.063], [5.877, 5.877, 3.439], [3.918, 5.877, 4.814], [3.918, 3.918, 6.19], [5.877, 3.918, 7.566], [5.877, 5.877, 8.941], [3.918, 5.877, 10.317]]}, "structure_after_relaxing": {"cell_A": [[7.836, 0.0, 0.0], [0.0, 7.836, 0.0], [0.0, 0.0, 10.979]], "symbols": ["Ge", "Si", "Si", "Si", "Ge", "Ge", "Si", "Si", "Ge", "Si", "Si", "Si", "Si", "Si", "Si", "Ge", "Ge", "Si", "Ge", "Si", "Si", "Ge", "Ge", "Ge", "Si", "Si", "Si", "Ge", "Si", "Ge", "Ge", "Si"], "positions_A": [[0.015, 0.027, 0.712], [1.955, 0.003, 2.115], [1.97, 1.967, 3.437], [0.033, 1.991, 4.786], [0.014, -0.008, 6.121], [1.986, 0.0, 7.568], [1.938, 1.991, 8.917], [0.03, 1.964, 10.289], [0.011, 3.893, 0.718], [1.983, 3.916, 2.089], [1.938, 5.87, 3.415], [0.009, 5.844, 4.765], [0.038, 3.924, 6.143], [1.957, 3.917, 7.539], [1.992, 5.844, 8.91], [0.034, 5.873, 10.281], [3.903, -0.031, 0.719], [5.881, -0.02, 2.084], [5.865, 1.971, 3.443], [3.884, 1.963, 4.815], [3.904, 0.025, 6.147], [5.851, 0.004, 7.515], [5.9, 1.968, 8.937], [3.887, 1.993, 10.317], [3.906, 3.947, 0.724], [5.852, 3.94, 2.058], [5.898, 5.866, 3.42], [3.91, 5.874, 4.793], [3.881, 3.893, 6.166], [5.881, 3.913, 7.485], [5.842, 5.867, 8.93], [3.884, 5.843, 10.31]]}}, "second_layer": {"material": "Si0.8125Ge0.1875", "cell": "one special quasirandom structure of 32 atoms", "unstrained_a_by_Vegards_law_A": 5.473, "mean_strain_in_plane_percent": 1.24, "strain_along_growth_axis_percent": -1.11, "mean_tensile_stress_in_plane_GPa": 2.3, "mean_bond_lengths_A": {"Ge–Ge": 2.445, "Si–Ge": 2.401, "Si–Si": 2.368}, "band_gap_eV": {"HSE06": 0.859, "HSE06 with spin–orbit coupling": 0.849}, "HSE06_valleys_above_conduction_edge_eV": {"Δ": [0.23, 0.23, 0.0], "X": [0.32, 0.31, 0.14], "L": [0.91, 0.89, 0.89, 0.91], "Γ": [2.19]}, "splitting_of_top_two_valence_bands_from_its_parents_under_this_strain_eV": 0.136, "small_cells_own_highest_level_above_the_valence_edge_eV": 0.003, "structure_before_relaxing": {"cell_A": [[7.836, 0.0, 0.0], [0.0, 7.836, 0.0], [0.0, 0.0, 10.82]], "symbols": ["Si", "Si", "Si", "Si", "Si", "Si", "Ge", "Si", "Si", "Ge", "Si", "Si", "Si", "Si", "Si", "Si", "Si", "Ge", "Ge", "Si", "Si", "Si", "Si", "Ge", "Si", "Si", "Si", "Si", "Si", "Si", "Si", "Ge"], "positions_A": [[0.0, 0.0, 0.676], [1.959, 0.0, 2.029], [1.959, 1.959, 3.381], [0.0, 1.959, 4.734], [0.0, 0.0, 6.086], [1.959, 0.0, 7.439], [1.959, 1.959, 8.791], [0.0, 1.959, 10.143], [0.0, 3.918, 0.676], [1.959, 3.918, 2.029], [1.959, 5.877, 3.381], [0.0, 5.877, 4.734], [0.0, 3.918, 6.086], [1.959, 3.918, 7.439], [1.959, 5.877, 8.791], [0.0, 5.877, 10.143], [3.918, 0.0, 0.676], [5.877, 0.0, 2.029], [5.877, 1.959, 3.381], [3.918, 1.959, 4.734], [3.918, 0.0, 6.086], [5.877, 0.0, 7.439], [5.877, 1.959, 8.791], [3.918, 1.959, 10.143], [3.918, 3.918, 0.676], [5.877, 3.918, 2.029], [5.877, 5.877, 3.381], [3.918, 5.877, 4.734], [3.918, 3.918, 6.086], [5.877, 3.918, 7.439], [5.877, 5.877, 8.791], [3.918, 5.877, 10.143]]}, "structure_after_relaxing": {"cell_A": [[7.836, 0.0, 0.0], [0.0, 7.836, 0.0], [0.0, 0.0, 10.824]], "symbols": ["Si", "Si", "Si", "Si", "Si", "Si", "Ge", "Si", "Si", "Ge", "Si", "Si", "Si", "Si", "Si", "Si", "Si", "Ge", "Ge", "Si", "Si", "Si", "Si", "Ge", "Si", "Si", "Si", "Si", "Si", "Si", "Si", "Ge"], "positions_A": [[0.023, -0.006, 0.656], [1.952, -0.001, 2.04], [1.956, 1.935, 3.408], [0.025, 1.958, 4.765], [-0.003, -0.008, 6.083], [1.952, -0.028, 7.417], [1.933, 1.963, 8.77], [-0.025, 1.959, 10.158], [-0.025, 3.926, 0.656], [1.951, 3.918, 2.04], [1.956, 5.9, 3.406], [-0.003, 5.877, 4.739], [0.005, 3.925, 6.083], [1.952, 3.946, 7.417], [1.934, 5.873, 8.77], [0.003, 5.878, 10.131], [3.894, -0.008, 0.697], [5.884, -0.029, 2.024], [5.88, 1.985, 3.409], [3.893, 1.958, 4.767], [3.922, -0.008, 6.095], [5.885, -0.001, 7.432], [5.903, 1.955, 8.771], [3.945, 1.959, 10.161], [3.941, 3.927, 0.697], [5.883, 3.947, 2.025], [5.881, 5.853, 3.407], [3.921, 5.877, 4.74], [3.914, 3.925, 6.095], [5.886, 3.918, 7.432], [5.902, 5.881, 8.77], [3.915, 5.878, 10.132]]}}, "superlattice_before_relaxing": {"cell_A": [[7.836, 0.0, 0.0], [0.0, 7.836, 0.0], [0.0, 0.0, 32.706]], "symbols": ["Ge", "Si", "Si", "Si", "Ge", "Ge", "Si", "Si", "Ge", "Si", "Si", "Si", "Si", "Si", "Si", "Ge", "Ge", "Si", "Ge", "Si", "Si", "Ge", "Ge", "Ge", "Si", "Si", "Si", "Ge", "Si", "Ge", "Ge", "Si", "Ge", "Si", "Si", "Si", "Ge", "Si", "Si", "Si", "Ge", "Si", "Ge", "Si", "Si", "Si", "Si", "Ge", "Si", "Si", "Si", "Si", "Si", "Si", "Ge", "Si", "Si", "Ge", "Si", "Si", "Si", "Si", "Si", "Si", "Si", "Ge", "Ge", "Si", "Si", "Si", "Si", "Ge", "Si", "Si", "Si", "Si", "Si", "Si", "Si", "Ge", "Si", "Si", "Si", "Si", "Si", "Ge", "Si", "Si", "Si", "Ge", "Ge", "Si", "Si", "Si", "Si", "Si"], "positions_A": [[0.015, 0.027, 0.712], [1.955, 0.003, 2.115], [1.97, 1.967, 3.437], [0.033, 1.991, 4.786], [0.014, 7.829, 6.121], [1.986, 0.0, 7.568], [1.938, 1.991, 8.917], [0.03, 1.964, 10.289], [0.011, 3.893, 0.718], [1.983, 3.916, 2.089], [1.938, 5.87, 3.415], [0.009, 5.844, 4.765], [0.038, 3.924, 6.143], [1.957, 3.917, 7.539], [1.992, 5.844, 8.91], [0.034, 5.873, 10.281], [3.903, 7.805, 0.719], [5.881, 7.816, 2.084], [5.865, 1.971, 3.443], [3.884, 1.963, 4.815], [3.904, 0.025, 6.147], [5.851, 0.004, 7.515], [5.9, 1.968, 8.937], [3.887, 1.993, 10.317], [3.906, 3.947, 0.724], [5.852, 3.94, 2.058], [5.898, 5.866, 3.42], [3.91, 5.874, 4.793], [3.881, 3.893, 6.166], [5.881, 3.913, 7.485], [5.842, 5.867, 8.93], [3.884, 5.843, 10.31], [0.015, 0.027, 11.691], [1.955, 0.003, 13.094], [1.97, 1.967, 14.416], [0.033, 1.991, 15.766], [0.011, 3.893, 11.697], [1.983, 3.916, 13.069], [1.938, 5.87, 14.394], [0.009, 5.844, 15.744], [3.903, 7.805, 11.698], [5.881, 7.816, 13.063], [5.865, 1.971, 14.422], [3.884, 1.963, 15.794], [3.906, 3.947, 11.703], [5.852, 3.94, 13.037], [5.898, 5.866, 14.399], [3.91, 5.874, 15.772], [0.023, 7.83, 17.125], [1.952, 7.836, 18.509], [1.956, 1.935, 19.877], [0.025, 1.958, 21.234], [7.833, 7.828, 22.552], [1.952, 7.808, 23.886], [1.933, 1.963, 25.239], [7.811, 1.959, 26.627], [7.811, 3.926, 17.125], [1.951, 3.918, 18.509], [1.956, 5.9, 19.875], [7.834, 5.877, 21.208], [0.005, 3.925, 22.552], [1.952, 3.946, 23.886], [1.934, 5.873, 25.239], [0.003, 5.878, 26.6], [3.894, 7.829, 17.166], [5.884, 7.807, 18.493], [5.88, 1.985, 19.878], [3.893, 1.958, 21.236], [3.922, 7.828, 22.564], [5.885, 7.836, 23.901], [5.903, 1.955, 25.24], [3.945, 1.959, 26.63], [3.941, 3.927, 17.166], [5.883, 3.947, 18.494], [5.881, 5.853, 19.875], [3.921, 5.877, 21.209], [3.914, 3.925, 22.563], [5.886, 3.918, 23.901], [5.902, 5.881, 25.239], [3.915, 5.878, 26.601], [0.023, 7.83, 27.949], [1.952, 7.836, 29.333], [1.956, 1.935, 30.701], [0.025, 1.958, 32.059], [7.811, 3.926, 27.949], [1.951, 3.918, 29.333], [1.956, 5.9, 30.699], [7.834, 5.877, 32.032], [3.894, 7.829, 27.99], [5.884, 7.807, 29.317], [5.88, 1.985, 30.702], [3.893, 1.958, 32.06], [3.941, 3.927, 27.99], [5.883, 3.947, 29.318], [5.881, 5.853, 30.7], [3.921, 5.877, 32.034]]}, "superlattice_after_relaxing": {"cell_A": [[7.836, 0.0, 0.0], [0.0, 7.836, 0.0], [0.0, 0.0, 32.706]], "symbols": ["Ge", "Si", "Si", "Si", "Ge", "Ge", "Si", "Si", "Ge", "Si", "Si", "Si", "Si", "Si", "Si", "Ge", "Ge", "Si", "Ge", "Si", "Si", "Ge", "Ge", "Ge", "Si", "Si", "Si", "Ge", "Si", "Ge", "Ge", "Si", "Ge", "Si", "Si", "Si", "Ge", "Si", "Si", "Si", "Ge", "Si", "Ge", "Si", "Si", "Si", "Si", "Ge", "Si", "Si", "Si", "Si", "Si", "Si", "Ge", "Si", "Si", "Ge", "Si", "Si", "Si", "Si", "Si", "Si", "Si", "Ge", "Ge", "Si", "Si", "Si", "Si", "Ge", "Si", "Si", "Si", "Si", "Si", "Si", "Si", "Ge", "Si", "Si", "Si", "Si", "Si", "Ge", "Si", "Si", "Si", "Ge", "Ge", "Si", "Si", "Si", "Si", "Si"], "positions_A": [[-0.0, -0.004, 0.713], [1.956, -0.002, 2.103], [1.965, 1.964, 3.427], [0.035, 1.991, 4.787], [0.014, 7.826, 6.121], [1.986, -0.0, 7.572], [1.939, 1.993, 8.923], [0.032, 1.966, 10.298], [0.015, 3.92, 0.708], [1.987, 3.919, 2.082], [1.945, 5.87, 3.413], [0.01, 5.841, 4.759], [0.04, 3.925, 6.144], [1.957, 3.917, 7.542], [1.992, 5.841, 8.917], [0.035, 5.872, 10.292], [3.919, 7.827, 0.717], [5.88, 7.815, 2.1], [5.87, 1.975, 3.444], [3.882, 1.964, 4.809], [3.904, 0.027, 6.147], [5.851, 0.004, 7.519], [5.901, 1.968, 8.945], [3.887, 1.996, 10.329], [3.904, 3.924, 0.7], [5.85, 3.938, 2.048], [5.891, 5.86, 3.422], [3.909, 5.872, 4.799], [3.88, 3.89, 6.168], [5.882, 3.912, 7.488], [5.842, 5.866, 8.938], [3.882, 5.841, 10.323], [0.021, 0.029, 11.7], [1.956, 0.006, 13.116], [1.967, 1.969, 14.447], [0.022, 1.964, 15.795], [0.01, 3.891, 11.712], [1.979, 3.915, 13.09], [1.931, 5.87, 14.414], [0.003, 5.875, 15.775], [3.898, 7.806, 11.708], [5.881, 7.817, 13.058], [5.866, 1.955, 14.432], [3.894, 1.959, 15.814], [3.908, 3.947, 11.726], [5.858, 3.94, 13.063], [5.905, 5.883, 14.407], [3.914, 5.88, 15.771], [0.032, 7.833, 17.118], [1.954, 7.835, 18.508], [1.956, 1.936, 19.874], [0.025, 1.959, 21.229], [7.831, 7.827, 22.543], [1.951, 7.807, 23.877], [1.932, 1.963, 25.232], [7.81, 1.958, 26.622], [7.818, 3.924, 17.125], [1.956, 3.921, 18.509], [1.96, 5.902, 19.873], [7.829, 5.877, 21.193], [0.003, 3.927, 22.543], [1.951, 3.948, 23.878], [1.933, 5.875, 25.232], [0.002, 5.879, 26.596], [3.886, 7.852, 17.147], [5.882, 7.817, 18.474], [5.88, 1.985, 19.874], [3.893, 1.958, 21.232], [3.923, 7.828, 22.558], [5.886, 7.835, 23.894], [5.904, 1.955, 25.233], [3.946, 1.959, 26.623], [3.935, 3.905, 17.144], [5.879, 3.938, 18.478], [5.876, 5.855, 19.853], [3.925, 5.878, 21.203], [3.916, 3.926, 22.557], [5.886, 3.919, 23.895], [5.902, 5.882, 25.233], [3.914, 5.878, 26.594], [0.022, 7.83, 27.951], [1.955, 7.837, 29.331], [1.959, 1.937, 30.7], [0.023, 1.958, 32.043], [7.811, 3.926, 27.943], [1.95, 3.916, 29.326], [1.956, 5.898, 30.692], [7.843, 5.876, 32.026], [3.895, 7.828, 27.985], [5.88, 7.803, 29.322], [5.877, 1.989, 30.699], [3.894, 1.979, 32.062], [3.942, 3.928, 27.985], [5.884, 3.95, 29.314], [5.88, 5.849, 30.71], [3.911, 5.854, 32.034]]}, "run_times": ["r²SCAN+rVV10 relaxation of a strained layer in VASP, 2 runs (32 atoms): 902 to 1,004 s each on 16 vCPUs (AMD EPYC).", "r²SCAN and HSE06 levels of a strained layer in VASP, 2 runs (32 atoms): 937 to 1,061 s each on 16 vCPUs (AMD EPYC, Intel Xeon).", "r²SCAN levels of a strained layer, without and with spin–orbit coupling, in VASP, 2 runs (32 atoms): 317 to 471 s each on 16 vCPUs (Intel Xeon).", "r²SCAN relaxation of the superlattice in VASP (96 atoms): 460 s on 60 vCPUs (Intel Xeon)."]}